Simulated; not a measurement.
{"step": "Ru(CH2CHCH2)* → Ru(CH2CHCH)* + H*", "face": "Ru(0001)", "about": "Part of a network of reactions for the thermal atomic layer deposition of Ru on itself. The slab was cut from the crystal at rev-vdW-DF2's lattice (a = 2.711, c = 4.276 Å), and is 6.4 Å thick, with its lowest 50% of atoms held. In rev-vdW-DF2's tests of this slab with Cl, CO and an adatom, a finer k-mesh than the energies' moved an energy of adsorption by up to 0.01 eV (0.5%), a wider cell (where the site was the same) by 0.01 eV (0.6%), and more held layers by 0.07 eV (3.3%), where the percentages are of those energies' mean size.", "method": "Plane-wave PAW DFT in our DFT code. rev-vdW-DF2 made the structures and vibrations, from starts that learned potentials proposed, and r²SCAN+rVV10, optB88-vdW and RPBE are single points on those structures. optB88-vdW is close kin to rev-vdW-DF2, so their agreement shows little, and RPBE has no dispersion, so it binds large fragments too weakly. A star marks what is adsorbed. Each fragment is alone in its cell on a clean face, where a film that grows is crowded and rough. Energies are electronic, with no zero-point energy unless they say so. The slab is Ru64, with its lowest 32 atoms held, in a cell of 1.02 nm² by 25 Å, with a dipole correction. Its k-mesh is 2×2 shifted for structures and 3×3 shifted for energies, which are extrapolated from a Gaussian smearing of 0.2 eV. Each energy had a search for lower electronic states. rev-vdW-DF2's also tested for a magnet, and the other methods have spin only where it found one. Wavenumbers are with the slab held still, so by the reduced mass the stretch of a bond to one of its atoms is too low, by up to about half where that atom is much the lighter. Reactants and products are each at their lowest found, and apart, from runs that aren't among those timed here. Atoms count as bonded within 1.22 times the sum of their covalent radii plus 0.1 Å, and hollows of different stacking aren't told apart.", "search": "The learned potential PET-MAD began 18 scans and 40 guesses with the bonds half made, and refined the lowest, which it also tried at 24 other places. Another learned potential climbed from 32 copies of the lowest tops. DFT tried 2 of the lowest paths, and a lower one may exist. Moves between sites and conformers are taken to be faster than the step. One calculator jumped between all these structures, which is the likely cause of any warning on its trajectory's energy.", "known_errors": ["Against 15 barriers of small molecules on Ru, Rh, Ir and NiAl, derived from measurements (three are those of functionals that match molecular beams, one of them RPBE), the mean absolute error was 0.41 eV (46% of the mean size) in rev-vdW-DF2, 0.50 (55%) in r²SCAN+rVV10, 0.35 (39%) in optB88-vdW and 0.16 (18%) in RPBE. On average rev-vdW-DF2 put the 7 from the gas 0.56 eV (77%) too low, the 5 splittings on the surface 0.29 eV (31%) too low and the 3 recombinations 0.28 eV (22%) too high. In rev-vdW-DF2, 29 differences between them of over 0.2 eV (0.87 on average) were 58% off, and 86% had the right sign. So rev-vdW-DF2 missed our pass mark (0.2 eV and 25%, with differences under 50% off and 85% right in sign). RPBE met it. Trends between faces are barely tested. No measured case had a halogen, a precursor or a large ligand, or was on Mo or a silicide.", "In all 26 whole reactions that were checked against tabulated enthalpies (of metal halides, carbonyls and RuO₄), all four methods put the way from the gaseous precursor to the film too far uphill, by a mean 1.6 to 1.9 eV a molecule (47% to 57% of the mean size). Their spread doesn't show this error, and how it's shared among the steps is unknown.", "A random 162 steps were searched again on PET-MAD alone, about three times as hard and from another seed. In rev-vdW-DF2 its top was over 0.1 eV lower (about 14% of a typical barrier) in 24, and that much higher in 11. Only 10 of the lower ones were converged saddles that lead to the products, and those were at most 0.5 eV lower.", "As a test of the program alone, VASP made r²SCAN+rVV10 single points on the same structures for 1099 steps of smaller fragments without spin. Its barriers differed from our DFT code's by a mean 0.004 eV (0.6% of their mean size), and by at most 0.03."], "outcome": "The top is a saddle that was converged on DFT's forces, with a negative curvature along its mode. DFT relaxations from its two sides gave the structures before and after it. Those could stop at 0.05 eV/Å, so either may be a shelf and no true minimum.", "top_above_the_reactants_eV": {"rev-vdW-DF2": 0.38, "r²SCAN+rVV10": 0.3, "optB88-vdW": 0.57, "RPBE": 0.88, "range": "0.58 eV, 109% of their mean size (0.27 eV without RPBE)"}, "reaction_energy_eV": {"rev-vdW-DF2": -0.25, "r²SCAN+rVV10": -0.36, "optB88-vdW": -0.05, "RPBE": 0.26, "range": "0.62 eV, 270% of their mean size (0.31 eV without RPBE)", "signs": "differ, but only by RPBE's"}, "rates": {"about": "By transition-state theory, at kT/h over the highest in free energy of the top and the two sides, with no tunnelling, diffusion or count of equivalent paths. Where two fragments meet, a constant is per site, and is to be multiplied by both coverages. The adsorbate's atoms vibrate harmonically on a rigid slab, with imaginary modes and those under 50 cm⁻¹ raised to that, which understates the entropy of what is loosely bound.", "°C": [200, 300, 400], "forward": {"rev-vdW-DF2_zero_point_change_to_the_top_eV": -0.21, "rev-vdW-DF2_prefactor_over_the_top_at_300_°C_per_s": "4.6e+11", "log10_rate_constant_per_s": {"rev-vdW-DF2": [9.9, 10.2, 10.5], "r²SCAN+rVV10": [10.7, 10.9, 11.0], "optB88-vdW": [7.8, 8.5, 9.0], "RPBE": [4.5, 5.8, 6.7], "range": [6.2, 5.1, 4.3], "range_without_RPBE": [2.9, 2.4, 2.0]}}, "backward": {"rev-vdW-DF2_zero_point_change_to_the_top_eV": 0.0, "rev-vdW-DF2_prefactor_over_the_top_at_300_°C_per_s": "1.1e+13", "log10_rate_constant_per_s": {"rev-vdW-DF2": [6.3, 7.6, 8.4], "r²SCAN+rVV10": [6.0, 7.2, 8.1], "optB88-vdW": [6.4, 7.6, 8.5], "RPBE": [6.5, 7.7, 8.5], "range": [0.5, 0.5, 0.4], "range_without_RPBE": [0.4, 0.4, 0.4]}}}, "in_rev-vdW-DF2": {"apart": {"Ru(CH2CHCH2)*": "Ru to 3 Ru", "Ru(CH2CHCH)*": "Ru to 4 Ru; C to 3 Ru; H to 1 Ru; C to 1 Ru", "H*": "H to 3 Ru"}, "along_the_path": {"before": {"eV_against_the_top_on_the_structures_mesh": -0.2, "parting_C7–H8_Å": 1.16, "bonded": "Ru to 4 Ru; C to 1 Ru; C to 3 Ru; H to 1 Ru"}, "top": {"eV_against_the_top_on_the_structures_mesh": 0.0, "parting_C7–H8_Å": 1.54, "bonded": "Ru to 4 Ru; C to 1 Ru; C to 3 Ru; H to 1 Ru (×2)"}, "after": {"eV_against_the_top_on_the_structures_mesh": -0.62, "parting_C7–H8_Å": 2.97, "bonded": "Ru to 4 Ru; C to 1 Ru; C to 3 Ru; H to 3 Ru; H to 1 Ru"}}, "at_the_top": {"bonds_to_the_slab_Å": {"Ru1–Ru(s)": [2.33, 2.35, 2.74, 3.09], "C5–Ru(s)": [2.27], "C7–Ru(s)": [2.05, 2.18, 2.28], "H8–Ru(s)": [1.68], "H9–Ru(s)": [1.98]}, "own_bonds_Å": {"Ru1–C2": 2.06, "C2–H3": 1.11, "C2–H4": 1.1, "C2–C5": 1.46, "C5–H6": 1.09, "C5–C7": 1.44, "C7–H9": 1.16}, "bader_charge_e": -0.36, "bader_charges_e": {"Ru1": 0.15, "C2": -0.19, "H3": 0.03, "H4": 0.03, "C5": -0.07, "H6": 0.05, "C7": -0.34, "H8": -0.03, "H9": 0.01}, "work_function_eV": {"clean": 5.3, "with_it": 4.47}, "d_band_centre_of_the_bonded_atoms_when_clean_eV": -1.46, "largest_move_of_a_slab_atom_Å": 0.19, "wavenumbers_cm-1": "811i 86 113 153 202 227 276 344 408 477 492 578 639 779 858 939 968 1071 1160 1204 1334 1373 1799 2306 2893 2986 3021", "structure_Å": "Ru1 0.00 0.00 1.82; C2 -0.29 1.54 3.16; H3 -1.29 1.27 3.56; H4 0.49 1.47 3.93; C5 -0.25 2.76 2.36; H6 0.52 3.50 2.58; C7 -1.37 3.17 1.55; H8 -1.57 4.68 1.73; H9 -2.37 2.69 1.90; Ru(s) 1.50 -0.21 0.02; Ru(s) 0.01 2.19 0.18; Ru(s) 0.01 -2.52 0.04; Ru(s) -1.50 -0.26 0.06; Ru(s) -1.35 4.58 0.07; Ru(s) -2.74 2.17 0.03"}}, "run_times": ["a search for a fragment's poses with the learned potential PET-MAD (73 atoms): 487 s on 16 vCPUs (AMD EPYC).", "a search for a step's saddles with the learned potential PET-MAD (73 atoms): 545 s on 16 vCPUs (Intel Xeon).", "rev-vdW-DF2 search for a saddle and its ends in our DFT code, with the learned potential PET-MAD choosing the steps (73 atoms): 548 s on 16 vCPUs (AMD EPYC).", "rev-vdW-DF2 relaxation of a slab in our DFT code (64 atoms): 29 s on 16 vCPUs (AMD EPYC).", "rev-vdW-DF2 single point on a slab in our DFT code, with a search for lower electronic states, 3 runs (64 to 73 atoms): 18 to 319 s each on 16 vCPUs (AMD EPYC).", "r²SCAN+rVV10 single point on a slab in our DFT code, with a search for lower electronic states, 2 runs (64 to 73 atoms): 115 to 236 s each on 16 vCPUs (AMD EPYC, Intel Xeon).", "optB88-vdW single point on a slab in our DFT code, with a search for lower electronic states, 2 runs (64 to 73 atoms): 35 to 159 s each on 16 vCPUs (AMD EPYC, Intel Xeon).", "RPBE single point on a slab in our DFT code, with a search for lower electronic states, 2 runs (64 to 73 atoms): 31 to 44 s each on 16 vCPUs (AMD EPYC).", "searches for saddles and their ends with a learned potential, and not DFT (73 atoms): 5 s on one shared H100.", "rev-vdW-DF2 force constants of an adsorbate by finite differences in our DFT code, 2 runs (73 atoms): 432 to 436 s each on 16 vCPUs (AMD EPYC)."]}